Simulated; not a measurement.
{"formula": "YPd5Au2", "space_group": "I4/mmm", "property": "plasma frequency and Fermi velocity", "method": {"name": "r²SCAN", "program": "The DFT code and BoltzTraP2 26.3.1", "known_error": "In our tests on 28 metals, its plasma frequencies missed the measured ones by 13% in the median and were mostly too high, most of all in the magnets Fe and FeSn, at 1.7 and 2.6 times the measured."}, "notes": ["BoltzTraP2 interpolated the bands from 351 irreducible k-points. The sums over the Fermi surface are at 300 K, without spin–orbit coupling. The plasma frequency is Drude's, unscreened. All electrons are taken to have one mean free path λ, which isn't calculated. Correlations that make electrons heavier are left out."], "caution": "The crystal's structure or ground state is in some doubt; see the notes after the results.", "structure": {"cell": {"a": 4.101, "c": 15.896}, "sites": [["Y", "2a", 0, 0, 0], ["Pd", "2b", 0, 0, 0.5], ["Pd", "8g", 0, 0.5, 0.1269], ["Au", "4e", 0, 0, 0.2517]], "relaxed_in": "r²SCAN", "starting_structure": "a calculated one from the Alexandria database"}, "values": {"plasma_frequency_eV": 3.91, "rms_fermi_velocity_1e5_m_per_s": 5.2, "resistivity_times_mean_free_path_1e-16_ohm_m2": 19.4, "lowest_plasma_frequency_eV": 3.8, "highest_plasma_frequency_eV": 3.96, "resistivity_times_mean_free_path_along_best_axis_1e-16_ohm_m2": 18.5, "resistivity_times_mean_free_path_along_worst_axis_1e-16_ohm_m2": 21.6}, "ground_state": {"method": "r²SCAN", "program": "dft", "energy_above_hull_meV_per_atom": 17, "magnetic_order": "none"}, "notes_on_the_results": {"notes": ["The plasma frequency is 3.96 eV in the ab plane and 3.80 along c, with a root mean square of 3.91. On their own k-mesh, these sums have 0.36 states per eV and atom at the Fermi level.", "The resistivity times λ is 18.5 × 10⁻¹⁶ Ω m² in the ab plane and 21.6 along c, with a harmonic mean of 19.4.", "The remaining notes are on the crystal's structure and ground state.", "Another structure of this formula, one from Alexandria in space group Pbam, lies 10 meV per atom below the crystal."]}, "run_times": {"this_property": ["r²SCAN single point with band energies, 2 runs (8 atoms, 400 k-points): 14 s (bands at 60 k-points) and 25 s (bands at 161 k-points) on 4 vCPUs (AMD EPYC).", "r²SCAN single point with band energies, 3 runs (8 atoms, 400 k-points): from 14 s (bands at 320 k-points) to 15 s (bands at 351 k-points) on 16 vCPUs (AMD EPYC), summing to 44 s.", "BoltzTraP2, band interpolation and Boltzmann transport, 3 runs (8 atoms): from 8 s (7 bands, 60 irreducible k-points) to 15 s (7 bands, 351 irreducible k-points) on 4 vCPUs (Intel Xeon), summing to 32 s.", "Together these used 16 vCPU-minutes."]}}